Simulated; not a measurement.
{"formula": "Zr3GeC", "space_group": "Cmcm", "property": "relaxed structure and formation energy", "method": {"name": "r²SCAN", "program": "dft", "known_error": "On alloys and other crystals with few anions or none in our tests, it missed measured formation enthalpies by 0.05 eV per atom and volumes by 1.5% on average. Its competing phases and elements may have used one too. Put on one zero, their energies agreed within 0.13 meV per atom in nine of ten, but about one magnetic run in fifty ended in another state."}, "notes": ["A learned potential took the relaxation's first steps, and DFT finished it. No distortion of lower symmetry was looked for, except any that an order of spins or orbitals brings, so the crystal may be unstable against one.", "The hull is built from a list of measured and predicted phases of these elements, in the same method. Most of those were relaxed by a learned potential and then loosely by DFT, which in a few left the potential's cell as it was.", "In our tests the cohesive energies of 22 transition metals missed by 0.4 eV per atom on average, and a compound carries its elements' errors in proportion.", "The states at the Fermi level are averaged over about 0.1 eV.", "A label such as Zr1 counts that element's sites, in the structure's order.", "The formation energy is relative to ω-Zr (lower in r²SCAN than its usual form), diamond Ge and graphite.", "Our list of phases has no other structure of this formula, so none was compared."], "structure": {"cell": {"a": 3.513, "b": 11.264, "c": 8.856}, "sites": [["Zr", "4c", 0, 0.0567, 0.25], ["Zr", "8f", 0, 0.3702, 0.0506], ["Ge", "4c", 0, 0.7491, 0.25], ["C", "4a", 0, 0, 0]], "relaxed_in": "r²SCAN", "before_relaxation": {"source": "a calculated one, made by putting other elements into a structure from the Materials Project or the Crystallography Open Database and relaxing it with the learned potential PET-OMat", "space_group": "Cmcm", "cell": {"a": 3.476, "b": 11.345, "c": 8.888}, "sites": [["Zr", "4c", 0, 0.0542, 0.25], ["Zr", "8f", 0, 0.3702, 0.0506], ["Ge", "4c", 0, 0.7475, 0.25], ["C", "4a", 0, 0, 0]]}}, "values": {"formation_energy_eV_per_atom": -0.907, "energy_above_hull_meV_per_atom": 0, "cohesive_energy_eV_per_atom": 6.62, "band_gap_eV": 0.0, "states_at_fermi_level_per_eV_per_atom": 0.49, "unenhanced_sommerfeld_coefficient_mJ_per_K2_per_mol_of_atoms": 1.16, "density_g_per_cm3": 6.79, "volume_Å3_per_atom": 17.52, "magnetic_order": "none", "dimensions_of_bonding": 3, "is_polar": false, "nearest_neighbours_Å": {"Zr–C": 2.3, "Zr–Ge": 2.79}, "neighbours": {"Zr1": "2 C at 2.30 Å (148° apart), 3 Ge (2 at 2.79 and 1 at 3.47 Å) and 10 Zr (4 at 3.26, 4 at 3.29 and 2 at 3.51 Å)", "Zr2": "2 C at 2.33 Å (98° apart), 3 Ge (2 at 2.84 and 1 at 2.98 Å) and 10 Zr at 3.06 to 3.53 Å", "Ge": "9 Zr (8 at 2.79 to 2.98 and 1 at 3.47 Å)", "C": "6 Zr (2 at 2.30 and 4 at 2.33 Å) [CZr₆ octahedron, angles 82 to 98°]"}, "shortest_distances_of_other_pairs_Å": {"Ge–Ge": 3.51}, "lowest_mixture_of_other_formulas": [{"formula": "Zr10Ge6C", "space_group": "P-31m", "share_of_atoms": 0.486, "formation_energy_eV_per_atom": -0.944, "structure_is_by_analogy": true}, {"formula": "Zr3C2", "space_group": "Fddd", "share_of_atoms": 0.429, "formation_energy_eV_per_atom": -0.885, "structure_is_from": "OQMD"}, {"formula": "Zr2Ge", "space_group": "I4/mcm", "share_of_atoms": 0.086, "formation_energy_eV_per_atom": -0.806, "structure_is_by_analogy": true}], "energy_above_that_mixture_meV_per_atom": 0}, "notes_on_the_results": {"notes": ["The relaxed crystal is itself among the listed phases, one from Alexandria.", "No lower state came from starting with parallel or opposed spins."]}, "run_times": {"relaxation_and_ground_state": ["The learned potential PET-MAD, first guess at the structure, which DFT may not use (10 atoms): 9 s on 4 vCPUs (AMD EPYC).", "r²SCAN single point, 9 runs (10 atoms): from 9 s (81 k-points, spin-polarised) to 63 s (192 k-points, spin-polarised, light settings) on 4 vCPUs, summing to 4.0 min.", "r²SCAN single point, 2 runs (20 atoms, 96 k-points, spin-polarised, light settings): 14 to 17 s each on 16 vCPUs (AMD EPYC).", "r²SCAN relaxation (10 atoms, 288 k-points, 5 steps): 44 s on 4 vCPUs (AMD EPYC 7R43).", "r²SCAN relaxation (10 atoms, 576 k-points, 4 steps): 16 s on 16 vCPUs (AMD EPYC).", "r²SCAN single point with band energies (10 atoms, 288 k-points, bands at 242 k-points): 10 s on 16 vCPUs (AMD EPYC).", "Together these used 35 vCPU-minutes."]}}